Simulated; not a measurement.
{"formula": "KCdPuCl6", "space_group": "P-31c", "property": "magnetic ordering temperature, exchange couplings and magnons", "method": {"name": "r²SCAN+U (U = 1 eV on Pu) fit to collinear orders' energies, with a classical Monte Carlo", "program": "The DFT code and UppASD 6.0.2", "known_error": "Our tests had too few crystals with such spins to give its error."}, "notes": ["These values belong to the calculated collinear order, which may well not be the real one, and another order would have others.", "The couplings are from the energies of collinear orders, with the relaxed crystal held. 9 runs were made, in cells of up to 36 atoms. The k-meshes have 8 to 32 points. The order's distortion, which is averaged out of the structure, is left out of these runs too. It lowers the calculated order, so the model can understate that order's stability and its ordering temperature.", "The remaining notes are on the crystal's structure and ground state.", "With spin–orbit coupling a gap in r²SCAN+U is usually too narrow, so it needn't be nearer the real one than the gap without.", "r²SCAN+U can choose the wrong magnetic order, or give one to a crystal that really has none."], "caution": "Some of these results are doubtful; see the notes after them.", "values": {"curie_temperature_K": null}, "structure": {"cell": {"a": 7.001, "c": 13.431}, "sites": [["K", "2b", 0, 0, 0], ["Cd", "2c", "1/3", "2/3", 0.25], ["Pu", "2d", "2/3", "1/3", 0.25], ["Cl", "12i", 0.0106, 0.3704, 0.1376]], "relaxed_in": "r²SCAN+U (U = 1 eV on Pu)", "starting_structure": "a calculated one from the Alexandria database"}, "ground_state": {"method": "r²SCAN+U", "program": "dft", "energy_above_hull_meV_per_atom": 28, "magnetic_order": "ferromagnetic", "kind_of_order_is_decided_in_this_method": false}, "notes_on_the_results": {"notes": ["Because of the f moments of Pu, none of the figures below is given as a value.", "They are fitted to E = −Σ J e·e over pairs of unit vectors, so a positive J favours parallel spins. There are 2 couplings, out to 7.8 Å, which take in those of longer bonds. The fit misses the energies by 0.00 meV per spin, where those energies span 0.04 meV per spin. The spins are Pu 5.0 μB, by the orders' net moments. Spin–orbit coupling is left out, and the functional describes the f moments of Pu badly, so what follows may be far from the truth.", "No coupling reaches 0.01 meV, so its spins are as good as free, and there are no values.", "The remaining notes are on the crystal's structure and ground state.", "The ground state's moments on plutonium are the spins alone, without the orbital moments that spin–orbit coupling brings. The real moments on plutonium, and their order, may be quite different, or they may vanish.", "The magnetic order is undecided, since the lowest states are too close to rank with confidence.", "An order of the f orbitals strains the crystal by up to 0.3% and shifts atoms by up to 0.02 Å, which is averaged out in the structure that is given."]}, "run_times": {"this_property": ["r²SCAN+U single point, 2 runs (18 atoms, 32 k-points, spin-polarised): 3.2 to 3.9 min each on 4 vCPUs (Intel Xeon).", "r²SCAN+U single point, 7 runs (36 atoms, spin-polarised): from 31 s (12 k-points) to 77 s (16 k-points) on 16 vCPUs, summing to 6.1 min.", "Together these used 2.1 vCPU-hours."]}}